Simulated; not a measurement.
{"step": "C2H5* + O* → C2H4* + OH*", "face": "Ir(100)", "about": "Part of a network of reactions for the thermal atomic layer deposition of Ir on itself. The slab was cut from the crystal at rev-vdW-DF2's lattice (a = 3.859 Å), and is 7.7 Å thick, with its lowest 60% of atoms held. In rev-vdW-DF2 its surface energy is 22% above that of the lowest face that was tried, (111). In rev-vdW-DF2's tests of this slab with Cl, CO and an adatom, a finer k-mesh than the energies' moved an energy of adsorption by up to 0.009 eV (0.5%), a wider cell (where the site was the same) by 0.02 eV (0.9%), and more held layers by 0.06 eV (3.3%), where the percentages are of those energies' mean size. This face is as it was cut. A real clean Ir(100) takes on a denser, nearly hexagonal top layer, which many adsorbates undo, and which wasn't calculated.", "method": "Plane-wave PAW DFT in our DFT code. rev-vdW-DF2 made the structures and vibrations, from starts that learned potentials proposed, and r²SCAN+rVV10, optB88-vdW and RPBE are single points on those structures. optB88-vdW is close kin to rev-vdW-DF2, so their agreement shows little, and RPBE has no dispersion, so it binds large fragments too weakly. A star marks what is adsorbed. Each fragment is alone in its cell on a clean face, where a film that grows is crowded and rough. Energies are electronic, with no zero-point energy unless they say so. The slab is Ir80, with its lowest 48 atoms held, in a cell of 1.19 nm² by 25 Å, with a dipole correction. Its k-mesh is 2×2 shifted for structures and 3×3 shifted for energies, which are extrapolated from a Gaussian smearing of 0.2 eV. Each energy had a search for lower electronic states. rev-vdW-DF2's also tested for a magnet, and the other methods have spin only where it found one. Wavenumbers are with the slab held still, so by the reduced mass the stretch of a bond to one of its atoms is too low, by up to about half where that atom is much the lighter. Reactants and products are each at their lowest found, and apart, from runs that aren't among those timed here. Atoms count as bonded within 1.22 times the sum of their covalent radii plus 0.1 Å, and hollows of different stacking aren't told apart.", "search": "The learned potential PET-MAD began 18 scans and 40 guesses with the bonds half made, and refined the lowest, which it also tried at 24 other places. Another learned potential climbed from 32 copies of the lowest tops. DFT tried 2 of the lowest paths, and a lower one may exist. Moves between sites and conformers are taken to be faster than the step. One calculator jumped between all these structures, which is the likely cause of any warning on its trajectory's energy.", "known_errors": ["Against 15 barriers of small molecules on Ru, Rh, Ir and NiAl, derived from measurements (three are those of functionals that match molecular beams, one of them RPBE), the mean absolute error was 0.41 eV (46% of the mean size) in rev-vdW-DF2, 0.50 (55%) in r²SCAN+rVV10, 0.35 (39%) in optB88-vdW and 0.16 (18%) in RPBE. On average rev-vdW-DF2 put the 7 from the gas 0.56 eV (77%) too low, the 5 splittings on the surface 0.29 eV (31%) too low and the 3 recombinations 0.28 eV (22%) too high. In rev-vdW-DF2, 29 differences between them of over 0.2 eV (0.87 on average) were 58% off, and 86% had the right sign. So rev-vdW-DF2 missed our pass mark (0.2 eV and 25%, with differences under 50% off and 85% right in sign). RPBE met it. Trends between faces are barely tested. No measured case had a halogen, a precursor or a large ligand, or was on Mo or a silicide.", "A random 162 steps were searched again on PET-MAD alone, about three times as hard and from another seed. In rev-vdW-DF2 its top was over 0.1 eV lower (about 14% of a typical barrier) in 24, and that much higher in 11. Only 10 of the lower ones were converged saddles that lead to the products, and those were at most 0.5 eV lower.", "As a test of the program alone, VASP made r²SCAN+rVV10 single points on the same structures for 1099 steps of smaller fragments without spin. Its barriers differed from our DFT code's by a mean 0.004 eV (0.6% of their mean size), and by at most 0.03."], "outcome": "The top is a saddle that was converged on DFT's forces, with a negative curvature along its mode. DFT relaxations from its two sides gave the structures before and after it. Those could stop at 0.05 eV/Å, so either may be a shelf and no true minimum.", "top_above_the_reactants_eV": {"rev-vdW-DF2": 0.7, "r²SCAN+rVV10": 0.7, "optB88-vdW": 0.82, "RPBE": 0.94, "range": "0.24 eV, 30% of their mean size (0.12 eV without RPBE)"}, "reaction_energy_eV": {"rev-vdW-DF2": -0.62, "r²SCAN+rVV10": -0.71, "optB88-vdW": -0.55, "RPBE": -0.48, "range": "0.23 eV, 39% of their mean size (0.16 eV without RPBE)", "signs": "agree"}, "rates": {"about": "By transition-state theory, at kT/h over the highest in free energy of the top and the two sides, with no tunnelling, diffusion or count of equivalent paths. Where two fragments meet, a constant is per site, and is to be multiplied by both coverages. The adsorbate's atoms vibrate harmonically on a rigid slab, with imaginary modes and those under 50 cm⁻¹ raised to that, which understates the entropy of what is loosely bound.", "°C": [200, 300, 400], "forward": {"rev-vdW-DF2_zero_point_change_to_the_top_eV": -0.15, "rev-vdW-DF2_prefactor_over_the_top_at_300_°C_per_s": "4.7e+11", "log10_rate_constant_per_s": {"rev-vdW-DF2": [5.8, 6.8, 7.6], "r²SCAN+rVV10": [5.8, 6.8, 7.6], "optB88-vdW": [4.6, 5.8, 6.7], "RPBE": [3.3, 4.7, 5.8], "range": [2.5, 2.1, 1.8], "range_without_RPBE": [1.2, 1.0, 0.9]}}, "backward": {"rev-vdW-DF2_zero_point_change_to_the_top_eV": -0.17, "rev-vdW-DF2_prefactor_over_the_top_at_300_°C_per_s": "2.8e+12", "log10_rate_constant_per_s": {"rev-vdW-DF2": [0.2, 2.3, 3.9], "r²SCAN+rVV10": [-0.8, 1.5, 3.2], "optB88-vdW": [-0.4, 1.9, 3.5], "RPBE": [-1.0, 1.4, 3.1], "range": [1.2, 0.9, 0.8], "range_without_RPBE": [1.0, 0.8, 0.7]}}}, "in_rev-vdW-DF2": {"apart": {"C2H5*": "C to 1 Ir", "O*": "O to 2 Ir", "C2H4*": "C to 1 Ir (×2)", "OH*": "O to 2 Ir"}, "along_the_path": {"before": {"eV_against_the_top_on_the_structures_mesh": -0.7, "parting_C4–H7_Å": 1.1, "forming_H7–O8_Å": 2.29, "bonded": "C to 1 Ir; O to 2 Ir"}, "top": {"eV_against_the_top_on_the_structures_mesh": 0.0, "parting_C4–H7_Å": 1.32, "forming_H7–O8_Å": 1.34, "bonded": "C to 1 Ir (×2); O to 2 Ir"}, "after": {"eV_against_the_top_on_the_structures_mesh": -1.21, "parting_C4–H7_Å": 2.36, "forming_H7–O8_Å": 0.98, "bonded": "C to 1 Ir (×2); O to 2 Ir"}}, "at_the_top": {"bonds_to_the_slab_Å": {"C1–Ir(s)": [2.13], "C4–Ir(s)": [2.36], "O8–Ir(s)": [2.0, 2.0]}, "own_bonds_Å": {"C1–H2": 1.1, "C1–H3": 1.1, "C1–C4": 1.49, "C4–H5": 1.12, "C4–H6": 1.11, "C4–H7": 1.32}, "bader_charge_e": -0.67, "bader_charges_e": {"C1": -0.11, "H2": 0.03, "H3": 0.04, "C4": -0.3, "H5": 0.06, "H6": 0.08, "H7": 0.37, "O8": -0.85}, "work_function_eV": {"clean": 5.81, "with_it": 5.35}, "d_band_centre_of_the_bonded_atoms_when_clean_eV": -2.02, "largest_move_of_a_slab_atom_Å": 0.12, "wavenumbers_cm-1": "1439i 142 167 193 282 385 407 452 493 593 670 863 927 1003 1041 1128 1210 1290 1386 1404 2757 2910 2942 3019", "structure_Å": "C1 0.00 0.00 2.14; H2 -0.27 -1.02 2.44; H3 -0.64 0.73 2.64; C4 1.46 0.31 2.23; H5 2.10 -0.60 2.13; H6 1.83 0.79 3.16; H7 1.46 1.53 1.71; O8 1.09 2.79 1.46; Ir(s) -0.35 0.15 0.04; Ir(s) 2.43 0.20 0.09; Ir(s) -0.36 2.93 0.10; Ir(s) 2.51 2.98 0.07"}}, "run_times": ["a search for a fragment's poses with the learned potential PET-MAD (87 atoms): 182 s on 16 vCPUs (AMD EPYC).", "a search for a step's saddles with the learned potential PET-MAD (88 atoms): 2,921 s on 16 vCPUs (Intel Xeon).", "rev-vdW-DF2 search for a saddle and its ends in our DFT code, with the learned potential PET-MAD choosing the steps (88 atoms): 2,434 s on 16 vCPUs (Intel Xeon).", "rev-vdW-DF2 relaxation of a slab in our DFT code (80 atoms): 58 s on 16 vCPUs (Intel Xeon).", "rev-vdW-DF2 single point on a slab in our DFT code, with a search for lower electronic states, 3 runs (80 to 88 atoms): 29 to 641 s each on 16 vCPUs (AMD EPYC, Intel Xeon).", "r²SCAN+rVV10 single point on a slab in our DFT code, with a search for lower electronic states, 2 runs (80 to 88 atoms): 193 to 221 s each on 16 vCPUs (AMD EPYC).", "optB88-vdW single point on a slab in our DFT code, with a search for lower electronic states, 2 runs (80 to 88 atoms): 49 to 83 s each on 16 vCPUs (AMD EPYC).", "RPBE single point on a slab in our DFT code, with a search for lower electronic states, 2 runs (80 to 88 atoms): 56 to 102 s each on 16 vCPUs (AMD EPYC, Intel Xeon).", "searches for saddles and their ends with a learned potential, and not DFT (88 atoms): 14 s on one shared H100.", "rev-vdW-DF2 force constants of an adsorbate by finite differences in our DFT code, 2 runs (88 atoms): 971 to 1,047 s each on 16 vCPUs (Intel Xeon)."]}